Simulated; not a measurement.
{"formula": "C22H28Cl6O9", "space_group": "R3m", "property": "spin–orbit splittings at the band edges", "method": {"name": "r²SCAN with spin–orbit coupling", "program": "dft", "known_error": "In our tests on 11 semiconductors with no atom heavier than tellurium, r²SCAN's split-off energies were typically 5% under the measured ones (in Carrier and Wei, arXiv:cond-mat/0403409), while its gaps are usually too narrow, and its spin splittings have had only one test against measurement (Sakano et al., arXiv:1205.3005)."}, "notes": ["The bands, and so the gap, were made self-consistent with spin–orbit coupling, with no atom moved.", "Coordinates of k are in the reciprocal axes of the conventional cell.", "The remaining notes are on the crystal's structure and ground state.", "In a crystal of molecules, the gap in r²SCAN+rVV10 was typically 35 to 45% narrower than by G₀W₀ in our tests."], "structure": {"cell": {"a": 18.441, "c": 6.704}, "sites": [["C", "3a", 0, 0, 0], ["C", "9b", 0.1532, 0.8468, 0.7772], ["C", "18c", 0.0327, 0.1866, 0.6062], ["C", "18c", 0.0577, 0.2546, 0.7682], ["C", "18c", 0.0758, 0.2237, 0.4103], ["H", "3a", 0, 0, 0.8384], ["H", "9b", 0.1758, 0.8242, 0.6551], ["H", "18c", 0.023, 0.3508, 0.5133], ["H", "18c", 0.0334, 0.2223, 0.9105], ["H", "18c", 0.0527, 0.2494, 0.2987], ["H", "18c", 0.1858, 0.484, 0.2668], ["O", "9b", 0.0687, 0.9313, 0.668], ["O", "18c", 0.0233, 0.3065, 0.7263], ["Cl", "9b", 0.1851, 0.8149, 1.0003], ["Cl", "9b", 0.2807, 0.7193, 0.7523]], "relaxed_in": "r²SCAN+rVV10", "starting_structure": "a measured one from the Crystallography Open Database"}, "values": {"r²SCAN_gap_without_the_coupling_eV": 4.37, "r²SCAN_gap_with_the_coupling_eV": 4.37, "valence_top_at": "Γ", "conduction_bottom_at": "near k = (0, 1, 0.12)", "valence_spin_splitting_meV": 0, "valence_spin_splitting_coefficient_α_eV_Å": "under 0.05", "conduction_spin_splitting_meV": 0}, "ground_state": {"method": "r²SCAN+rVV10", "program": "dft", "energy_above_hull_meV_per_atom": 286, "magnetic_order": "none"}, "notes_on_the_results": {"notes": ["Without the coupling, the valence edge at Γ has three levels within 214 meV. With it, the second pair of levels there lies 4.1 meV lower than the first, and the third 216 meV lower. The closest fit to one threefold level has a split-off energy of 6.2 meV. That doesn't count as a value, since unrelated levels can fit so small an energy by chance.", "Without the coupling, the conduction edge isn't a threefold level that lies clear of the other bands, so it gets no split-off energy.", "Spins at the valence edge: the band's two branches lie within 1 meV of each other. Near Γ they have no splitting that is linear in k, or one with a coefficient under 0.05 eV Å.", "Spins at the conduction edge: the band's two branches lie within 1 meV of each other. The edge is a valley away from the k-points at which time reversal makes them meet, so it has no linear coefficient.", "The remaining notes are on the crystal's structure and ground state.", "Its volume ends 5% smaller than in the measured structure from which it began. The calculation leaves out thermal and zero-point expansion."]}, "run_times": {"this_property": ["r²SCAN single point (65 atoms, 16 k-points): 29 s on 4 vCPUs (Intel Xeon).", "r²SCAN single point (65 atoms, 56 k-points): 12 s on 16 vCPUs (AMD EPYC).", "r²SCAN single point with band energies, 3 runs (65 atoms, 16 k-points): from 19 s (bands at 31 k-points) to 34 s (bands at 45 k-points) on 16 vCPUs, summing to 80 s.", "r²SCAN+SOC single point with band energies (65 atoms, 16 k-points, with a search for the band edges over many further k-points): 71 s on 16 vCPUs (AMD EPYC).", "Together these used 45 vCPU-minutes."]}}